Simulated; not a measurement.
{"formula": "MnSb2O4", "space_group": "P4_2/mbc", "property": "dielectric response", "method": {"name": "r²SCAN+U (U = 1.7 eV on Mn) finite displacements for the vibrations and the Born charges, by forces and Berry phases, and HSE06 perturbation theory for the electronic permittivity, at 0 K, in its magnetic order", "program": "dft", "known_error": "In our tests of this method on magnetic insulators in which HSE06 gave a value, most of them with a U, the electronic permittivity was typically 5% from the measured one (12 crystals, whose mean errors reached 10%), and the static one typically 7% (15, many measured at room temperature, whose mean errors reached 21%)."}, "notes": ["The indices and the reflectance, at normal incidence, hold well below the gap and above the vibrations, and the polarisability is by Clausius and Mossotti's relation. A single permittivity is a mean over directions, and the single index and the reflectance follow from the mean electronic permittivity. The principal indices are listed lowest first, and the birefringence is their spread.", "Tensors have x along a and y in the plane of a and b, and a Born tensor is that of the atom at its site's listed position, with a row for each direction of the field. An element's sites are numbered in the structure's order.", "The listed frequencies are harmonic, at Γ and transverse, with each degenerate set given once. Stability away from Γ wasn't calculated.", "The values leave out spin–orbit coupling.", "The remaining notes are on the crystal's structure and ground state.", "In our tests on oxides of divalent Mn or Ni, the gap in r²SCAN with a U was mostly too narrow, by up to 1.8 eV.", "r²SCAN+U can choose the wrong magnetic order, or give one to a crystal that really has none."], "caution": "Some of these results are doubtful; see the notes after them.", "values": {"static_permittivity": 10.2, "electronic_permittivity": 4.22, "ionic_permittivity": 6.02, "refractive_index": 2.05, "principal_refractive_indices": [2.027, 2.027, 2.106], "birefringence": 0.079, "reflectance_below_the_gap": 0.119, "electronic_polarisability_Å3_per_formula_unit": 14.2, "static_permittivity_tensor": [[9.63, 0, 0], [0, 9.63, 0], [0, 0, 11.4]], "electronic_permittivity_tensor": [[4.11, 0, 0], [0, 4.11, 0], [0, 0, 4.43]], "born_charges_e": [{"site": "Mn", "mean": 2.54, "tensor": [[2.63, -0.2, 0], [-0.2, 2.63, 0], [0, 0, 2.34]]}, {"site": "Sb", "mean": 3.06, "tensor": [[2.46, -0.65, 0], [-0.59, 3.14, 0], [0, 0, 3.59]]}, {"site": "O1", "mean": -2.17, "tensor": [[-1.74, -0.2, 0.49], [-0.2, -1.74, -0.49], [1.08, -1.08, -3.04]]}, {"site": "O2", "mean": -2.16, "tensor": [[-1.53, 0.63, 0], [0.08, -3.23, 0], [0, 0, -1.73]]}], "infrared_active_frequencies_cm-1": [73, 94, 95, 133, 164, 164, 224, 238, 320, 321, 332, 476, 541, 578, 622, 688], "permittivity_that_each_adds": [1.37, 0.02, 0.66, 0.01, 0.23, 0.0, 0.19, 0.1, 0.69, 0.97, 0.04, 0.51, 0.75, 0.0, 0.45, 0.02], "other_optical_frequencies_cm-1": [49, 53, 58, 78, 84, 88, 104, 110, 117, 123, 128, 150, 153, 169, 175, 176, 180, 192, 203, 220, 247, 276, 277, 290, 321, 339, 342, 361, 376, 391, 414, 453, 457, 466, 488, 511, 540, 540, 577, 612, 657, 670, 705, 722], "highest_polar_longitudinal_frequency_cm-1": 705}, "measured": ["Measured: highest zone-centre phonon 670 cm⁻¹ (Raman)."], "structure": {"cell": {"a": 8.763, "c": 6.007}, "sites": [["Mn", "4d", 0, 0.5, 0.25], ["Sb", "8h", 0.1676, 0.18, 0], ["O", "8g", 0.18, 0.68, 0.25], ["O", "8h", 0.1438, 0.3999, 0]], "relaxed_in": "r²SCAN+U (U = 1.7 eV on Mn)", "starting_structure": "a calculated one from the Materials Project"}, "ground_state": {"method": "r²SCAN+U", "program": "dft", "energy_above_hull_meV_per_atom": 0, "magnetic_order": "antiferromagnetic"}, "notes_on_the_results": {"notes": ["Perturbation theory here doesn't take r²SCAN with spin, so the electronic permittivity is HSE06's, on the same structure. The field's k-mesh was a little too coarse. So HSE06's response is corrected by half of the change that PBEsol+U shows from that mesh to a converged one, since HSE06's electronic permittivity changed by about that share in our tests. Uncorrected, the mean electronic permittivity is 4.15.", "Of the 6.02 that the ions add to the mean permittivity, 1.37 comes from the vibration at 73 cm⁻¹ (kinetic energy 78% Sb and 15% O), 0.97 from that at 321 cm⁻¹ (83% O and 12% Sb) and 0.75 from that at 541 cm⁻¹ (93% O). The polar vibrations' mean frequency, weighted by what each adds and taken over inverse squares, is 128 cm⁻¹.", "The lowest optical vibration's kinetic energy is 80% Sb and 20% O, and the highest one's 93% O.", "The structure's symmetry forbids piezoelectricity.", "For comparison, the crystal was relaxed again and calculated wholly in PBEsol, with a U of 3.9 eV on Mn. Its volume there is 1.2% smaller. That gives a mean electronic permittivity of 4.97 and a static one of 12.6, with the lowest vibration at 36 cm⁻¹. That relaxation, and any run in PBEsol with phonons or Berry phases, count in this record's times, but not in its values."]}, "run_times": {"this_property": ["r²SCAN+U finite-difference Γ-point phonons with their ground state (28 atoms, 45 k-points, spin-polarised): 18 min on 16 vCPUs (AMD EPYC).", "r²SCAN+U single point with Berry-phase polarisation, 14 runs (28 atoms, 80 k-points, spin-polarised): 3.0 to 4.9 min each on 16 vCPUs (AMD EPYC), summing to 57 min.", "HSE06 single point (28 atoms, 8 k-points, spin-polarised): 68 s on 16 vCPUs (AMD EPYC).", "HSE06 DFPT permittivity and Born charges with their ground state (28 atoms, 8 k-points, spin-polarised): 17 min on 32 vCPUs (AMD EPYC).", "PBEsol+U single point, 2 runs (28 atoms, spin-polarised): 31 s (24 k-points) and 86 s (90 k-points) on 4 vCPUs (AMD EPYC).", "PBEsol+U single point (28 atoms, 90 k-points, spin-polarised): 30 s on 16 vCPUs (AMD EPYC).", "PBEsol+U single point with band energies, 4 runs (28 atoms, 90 k-points, spin-polarised): from 37 s (bands at 22 k-points) to 66 s (bands at 59 k-points) on 16 vCPUs, summing to 3.6 min.", "PBEsol+U DFPT permittivity and Born charges with their ground state, 2 runs (28 atoms, spin-polarised): 2.1 min (8 k-points) and 4.8 min (45 k-points, 96-point k-mesh for the field's response in a reduced basis) on 16 vCPUs (AMD EPYC).", "PBEsol+U relaxation (28 atoms, 24 k-points, spin-polarised, 6 steps): 27 s on 16 vCPUs (AMD EPYC).", "PBEsol+U DFPT Γ-point phonons, permittivity and Born charges with their ground state (28 atoms, 45 k-points, 96-point k-mesh for the field's response in a reduced basis, spin-polarised): 32 min on 16 vCPUs (AMD EPYC).", "Together these used 41 vCPU-hours."]}}